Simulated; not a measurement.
{"formula": "Bi2ZnSnO6", "space_group": "P2_1/c", "property": "Bader charges", "method": {"name": "r²SCAN, with Bader's analysis of the density", "program": "our DFT code", "known_error": "In our tests on over 100 crystals, our DFT code's and VASP's mean charges of an element differed by 0.01 e in the median, and by about 0.3 e at most, in perchlorates, where our DFT code's match a calculation with all the electrons."}, "notes": ["A Bader charge is not an oxidation state: in a salt it's usually smaller, and in an alloy it also counts how the atoms share the space.", "Our own script averages the atoms' charges, and gives any maximum of the density on a bond between two like atoms of a non-metal or metalloid to those atoms.", "The values leave out spin–orbit coupling.", "The remaining notes are on the crystal's structure and ground state.", "With spin–orbit coupling a gap in r²SCAN is usually too narrow, so it needn't be nearer the real one than the gap without."], "values": {"mean_charges_e": {"Bi": 1.95, "Zn": 1.38, "Sn": 2.51, "O": -1.3}, "mean_basin_volumes_Å3": {"Bi": 16.9, "Zn": 8.9, "Sn": 9.8, "O": 12.7}}, "structure": {"cell": {"a": 5.516, "b": 5.886, "c": 9.616, "beta": 124.58}, "sites": [["Bi", "4e", 0.2416, 0.0473, 0.751], ["Zn", "2a", 0, 0, 0], ["Sn", "2d", 0.5, 0, 0.5], ["O", "4e", 0.1352, 0.183, 0.4501], ["O", "4e", 0.2743, 0.6958, 0.4482], ["O", "4e", 0.3656, 0.036, 0.2506]], "relaxed_in": "r²SCAN", "starting_structure": "a calculated one from the Alexandria database"}, "ground_state": {"method": "r²SCAN", "program": "our DFT code", "energy_above_hull_meV_per_atom": 72, "magnetic_order": "none"}, "notes_on_the_results": {"notes": ["The remaining notes are on the crystal's structure and ground state.", "Without spin–orbit coupling, a wide gap in r²SCAN of an oxide of Bi is typically within about 10% of the measured edge of absorption."]}, "run_times": {"this_property": ["Our DFT code, r²SCAN single point with Bader charges (20 atoms, 150 k-points): 12 s on 16 vCPUs (AMD EPYC)."]}}